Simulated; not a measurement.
{"formula": "BaMg2Zn2", "space_group": "I4/mmm", "property": "Bader charges", "method": {"name": "r²SCAN, with Bader's analysis of the density", "program": "our DFT code", "known_error": "In our tests on over 100 crystals, our DFT code's and VASP's mean charges of an element differed by 0.01 e in the median, and by about 0.3 e at most, in perchlorates, where our DFT code's match a calculation with all the electrons."}, "notes": ["A Bader charge is not an oxidation state: in a salt it's usually smaller, and in an alloy it also counts how the atoms share the space.", "Our own script averages the atoms' charges, and gives any maximum of the density on a bond between two like atoms of a non-metal or metalloid to those atoms.", "Electrons between the atoms, as in an electride, count as an atom's unless the density has a maximum there."], "structure": {"cell": {"a": 4.547, "c": 12.581}, "sites": [["Ba", "2a", 0, 0, 0], ["Mg", "4d", 0, 0.5, 0.25], ["Zn", "4e", 0, 0, 0.3915]], "relaxed_in": "r²SCAN", "starting_structure": "a calculated one from the Open Quantum Materials Database"}, "values": {"mean_charges_e": {"Ba": 1.17, "Mg": 1.12, "Zn": -1.7}, "mean_basin_volumes_Å3": {"Ba": 29.3, "Mg": 12.2, "Zn": 38.1}}, "ground_state": {"method": "r²SCAN", "program": "our DFT code", "energy_above_hull_meV_per_atom": 23, "magnetic_order": "none"}, "run_times": {"this_property": ["Our DFT code, r²SCAN single point with Bader charges (5 atoms, 800 k-points): 14 s on 4 vCPUs (AMD EPYC)."]}}